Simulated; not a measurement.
{"formula": "Hf5TiRu4", "space_group": "P4/mmm", "property": "magnetic moments under pressure", "method": {"name": "r²SCAN, from cells of slightly less and more volume with the shape and atoms relaxed, at 0 K", "program": "dft", "known_error": "In our tests of r²SCAN on three strongly magnetic metals, the net moment's fall with pressure was within 12% of the measured one in two of them, but three times too small in YFe₂, and in 29 crystals whose d ln m/d ln V was 1 or more, another meta-GGA found no magnetic order in half, and typically differed by a factor of two in the rest."}, "notes": ["The values leave out spin–orbit coupling.", "The remaining notes are on the crystal's structure and ground state.", "r²SCAN can give a metal moments that are too large, or that the real one lacks, and can choose the wrong order."], "structure": {"cell": {"a": 3.24, "c": 16.621}, "sites": [["Hf", "1a", 0, 0, 0], ["Hf", "2g", 0, 0, 0.1946], ["Hf", "2g", 0, 0, 0.3884], ["Ti", "1d", 0.5, 0.5, 0.5], ["Ru", "2h", 0.5, 0.5, 0.0971], ["Ru", "2h", 0.5, 0.5, 0.291]], "relaxed_in": "r²SCAN", "starting_structure": "a calculated one from the Alexandria database"}, "values": {"log_moment_slope_with_log_volume": 0.14, "hydrostatic_bulk_modulus_GPa": 169}, "ground_state": {"method": "r²SCAN", "program": "dft", "energy_above_hull_meV_per_atom": 18, "magnetic_order": "antiferromagnetic"}, "notes_on_the_results": {"notes": ["With 2% less and more volume (steps of 0.02 in ln V), and the shape and atoms relaxed, in the same magnetic order, the pressure changes by +3.53 and −3.23 GPa, which is a bulk modulus of 169 GPa. Each 1% of volume changes a by 0.27% and c by 0.46%.", "The integral of the spin density's size, which is 0.20 μB per atom, changes by −0.28% when squeezed and by +0.30% when stretched, so d ln m/d ln V is 0.14."]}, "run_times": {"this_property": ["r²SCAN relaxation in a fixed cell, 5 runs (20 atoms, 256 k-points, spin-polarised): from 83 s (1 step) to 2.9 min (4 steps) on 16 vCPUs (Intel Xeon), summing to 10 min."]}}